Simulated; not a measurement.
{"formula": "AgMoF6", "space_group": "P-1", "property": "band gap and magnetic moments under pressure", "method": {"name": "r²SCAN+U (U = 2.7 eV on Mo), from cells of slightly less and more volume with the shape and atoms relaxed, at 0 K", "program": "dft", "known_error": "In our tests of r²SCAN on nine mostly stiff crystals without moments, the gap's dE/d ln V was on average 1.0 eV from the measured one and its dE/dP 7 meV per GPa, though a soft crystal's error per GPa can be many times that, and those tests say nothing of a magnet's slopes."}, "notes": ["The remaining notes are on the crystal's structure and ground state.", "The gap in r²SCAN+U may be too narrow, but a U on Mo or W can also open a gap in a crystal that is really a metal.", "r²SCAN+U can choose the wrong magnetic order, or give one to a crystal that really has none.", "A U can give moments to a compound with one d electron that really has none, as it does the metal SrVO₃, and VO₂, whose ions really pair.", "With a U, an order of the d orbitals can distort a crystal far more than it really does."], "caution": "The crystal's structure or ground state is in some doubt; see the notes after the results.", "values": {"gap_slope_with_pressure_meV_per_GPa": null, "gap_slope_with_log_volume_eV": null, "least_direct_gap_slope_with_log_volume_eV": null, "log_moment_slope_with_log_volume": null, "hydrostatic_bulk_modulus_GPa": null}, "structure": {"cell": {"a": 5.11, "b": 5.252, "c": 6.049, "alpha": 64.77, "beta": 65.17, "gamma": 61.33}, "sites": [["Ag", "1a", 0, 0, 0], ["Mo", "1h", 0.5, 0.5, 0.5], ["F", "2i", 0.1225, 0.448, 0.7114], ["F", "2i", 0.287, 0.8678, 0.2821], ["F", "2i", 0.4367, 0.7166, 0.709]], "relaxed_in": "r²SCAN+U (U = 2.7 eV on Mo)", "starting_structure": "a calculated one from the Open Quantum Materials Database"}, "ground_state": {"method": "r²SCAN+U", "program": "dft", "energy_above_hull_meV_per_atom": 0, "band_gap_eV": 1.12, "magnetic_order": "ferromagnetic", "kind_of_order_is_decided_in_this_method": false}, "notes_on_the_results": {"notes": ["Under pressure the cell's shape doesn't follow smoothly, so the numbers that follow may be far off, and don't count as results. With 2% less and more volume (steps of 0.02 in ln V), and the shape and atoms relaxed, in the same magnetic order, the pressure changes by +0.31 and −0.23 GPa, which is a bulk modulus of 13.6 GPa. Each 1% of volume changes a by 0.48%, b by 0.38% and c by 0.22%, and the angles too. The r²SCAN+U gap changes by −24 meV when squeezed and by +24 meV when stretched, so dE/d ln V is 1.21 eV and dE/dP is −89.6 meV per GPa. The least direct gap changes by −20 meV when squeezed and by +21 meV when stretched, so its dE/d ln V is 1.02 eV and its dE/dP is −75.2 meV per GPa. The integral of the spin density's size, which is 0.14 μB per atom, changes by +0.12% when squeezed and by −0.12% when stretched, so d ln m/d ln V is −0.06. The net moment doesn't change.", "The remaining notes are on the crystal's structure and ground state.", "The crystal's relaxation began in space group R-3 with 8 atoms in the primitive cell, and didn't keep that symmetry.", "The magnetic order is undecided, since the lowest states are too close to rank with confidence.", "The gap depends on the order: in r²SCAN+U and on the same k-points, another state, with opposed spins and no net moment, has a gap that is 0.25 eV wider."]}, "run_times": {"this_property": ["r²SCAN+U relaxation in a fixed cell, 11 runs (8 atoms, 324 k-points, spin-polarised): from 28 s (2 steps) to 2.2 min (5 steps) on 16 vCPUs, summing to 14 min.", "r²SCAN+U single point with band energies, 3 runs (8 atoms, 324 k-points, bands at 132 k-points, spin-polarised): 11 to 32 s each on 16 vCPUs, summing to 73 s.", "Together these used 4.0 vCPU-hours."]}}